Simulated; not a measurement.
{"formula": "K3SiF7", "space_group": "P4/mbm", "property": "orbital make-up of the electronic states", "method": {"name": "r²SCAN, with Löwdin's projections of the states", "program": "our DFT code", "known_error": "In our tests on 61 crystals, our DFT code and VASP agreed within 0.05 eV on a centre and 1 point on a share nine times in ten, but another choice of orbitals often changes a share by 10 to 60% of itself, and typically moves a centre by 0.1 eV, or by 0.3 for an early metal's d and 0.7 for a metal's p."}, "notes": ["Our DFT code projects the states on free atoms' orbitals, made orthogonal by Löwdin's method, and our own script averages over energy, so counts and shares are approximate.", "A shell's centre is the mean energy of the middle 80% of its filled states, over all its element's atoms, and its marks are the means around their 10% and 90% points. Its count includes its share of the bonds, so a formally empty shell has one too.", "What a shell has below the lowest energy that is counted, as in the 2s bands of N, O and F, is left out, so its count can be short.", "Energies are from the valence-band top, and states are counted down to −12 eV, or −17 for K 3p. A shell may have gaps between its marks, so its centre is a mean and needn't be a level. Weight in a distant band can pull a mark far out, and the centre too.", "The shares of the highest filled and the lowest empty state are means over any states that are degenerate with them. Those within 0.3 eV can differ, since a flatter band nearby can outweigh that state.", "The remaining notes are on the crystal's structure and ground state.", "The gap of a halide in r²SCAN is typically 25 to 35% too narrow, by our tests."], "caution": "Some of these results are doubtful; see the notes after them.", "structure": {"cell": {"a": 7.623, "c": 5.521}, "sites": [["K", "2a", 0, 0, 0], ["K", "4h", 0.1919, 0.6919, 0.5], ["Si", "2d", 0, 0.5, 0], ["F", "2b", 0, 0, 0.5], ["F", "4g", 0.1567, 0.6567, 0], ["F", "8k", 0.3899, 0.8899, 0.2191]], "relaxed_in": "r²SCAN", "starting_structure": "a calculated one from the Materials Project"}, "values": {"filled_shells": {"K 3p": {"electrons_per_atom": 6.0, "centre_eV": -10.27, "lower_mark_eV": -10.6, "upper_mark_eV": -10.0}, "Si 3p": {"electrons_per_atom": 0.6, "centre_eV": -5.18, "lower_mark_eV": -5.3, "upper_mark_eV": -4.6}, "F 2p": {"electrons_per_atom": 5.7, "centre_eV": -2.69, "lower_mark_eV": -5.4, "upper_mark_eV": -0.4}}, "shares_within_0.3_eV_of_the_valence_band_top_percent": {"F 2p": 97, "the rest": 3}, "shares_within_0.3_eV_of_the_conduction_band_bottom_percent": {"F 2p": 1, "the rest": 98}, "shares_of_the_highest_filled_state_percent": {"F 2p": 98, "the rest": 2}, "shares_of_the_lowest_empty_state_percent": {"the rest": 100}}, "ground_state": {"method": "r²SCAN", "program": "our DFT code", "energy_above_hull_meV_per_atom": 0, "magnetic_order": "none"}, "notes_on_the_results": {"notes": ["The highest energy at which K 3p holds most of the states is −9.95 eV, and the next band begins 2.60 eV above that.", "The rest of the states lies in shells that aren't named, such as most elements' outer s, or in no orbital, as between the atoms. At the conduction-band bottom it is so large that the named shells are a poor description. Most metals' empty p shells aren't projected on, so their neighbours' counts and shares take in part of that weight."]}, "run_times": {"this_property": ["Our DFT code, r²SCAN single point with density of states (22 atoms, 80 k-points, 640-point k-mesh for the density of states): 28 s on 16 vCPUs (AMD EPYC)."]}}